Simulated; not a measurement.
{"formula": "C6H4CuN5", "space_group": "P-1", "property": "Seebeck coefficient against doping and temperature", "of": {"carriers": "electrons"}, "method": {"name": "Boltzmann equation at a constant relaxation time, on HSE06's bands with spin–orbit coupling, as our own script fitted them to its levels and r²SCAN's", "program": "The DFT code and BoltzTraP2 26.3.1", "known_error": "In our only tests with gaps over 1 eV in r²SCAN, on three oxides and TiCoSb, whose gaps reach 2.2 eV, it fell short of all 14 measured coefficients, typically by a third."}, "notes": ["BoltzTraP2 interpolated the bands from 71 k-points that symmetry leaves distinct, and misses further points near the edges by about 2 meV.", "Each mass is that of one parabolic band with as many electrons and the same conductivity or Seebeck coefficient.", "The values without an axis are for grains of all orientations side by side. In so low a symmetry the axes are the conductivity's principal ones, which are found anew at each doping and temperature.", "While one sign of carrier conducts, the coefficient depends on how the relaxation time changes with energy, and not on its length. The second set of values has scattering in proportion to the density of states, which in doped crystals missed measurements by more, nearly always falling short, and sometimes had the wrong sign.", "Doping only moves the Fermi level in the static crystal's bands, which is crude at 10²¹ per cm³. Phonon drag and polarons are left out, and whether the crystal can be so doped or so heated isn't calculated.", "The remaining notes are on the crystal's structure and ground state.", "The gap in r²SCAN+rVV10 is typically 20 to 30% too narrow, by our tests."], "caution": "Some of these results are doubtful; see the notes after them.", "structure": {"cell": {"a": 5.751, "b": 7.613, "c": 7.973, "alpha": 69.9, "beta": 76.37, "gamma": 84.86}, "sites": [["Cu", "2i", 0.2261, 0.3663, 0.1181], ["C", "2i", 0.0476, 0.0711, 0.6925], ["C", "2i", 0.1393, 0.6389, 0.5525], ["C", "2i", 0.1613, 0.9103, 0.806], ["C", "2i", 0.1756, 0.1623, 0.515], ["C", "2i", 0.1838, 0.8676, 0.2534], ["C", "2i", 0.2767, 0.7186, 0.3782], ["N", "2i", 0.0575, 0.7464, 0.9158], ["N", "2i", 0.0844, 0.302, 0.3933], ["N", "2i", 0.2382, 0.6358, 0.9742], ["N", "2i", 0.3962, 0.9031, 0.796], ["N", "2i", 0.4408, 0.7314, 0.9016], ["H", "2i", 0.2063, 0.5242, 0.6554], ["H", "2i", 0.2895, 0.9358, 0.1178], ["H", "2i", 0.3541, 0.1151, 0.4669], ["H", "2i", 0.4556, 0.6665, 0.3396]], "relaxed_in": "r²SCAN+rVV10", "starting_structure": "a measured one from the Crystallography Open Database"}, "values": {"net_doping_per_cm3": [1e+18, 1e+19, 1e+20, 1e+21], "seebeck_coefficient_microvolt_per_K": {"300 K": [-717, -518, -320, -126], "600 K": [-770, -571, -373, -174], "900 K": [-804, -606, -407, -209]}, "seebeck_coefficient_with_scattering_by_density_of_states_microvolt_per_K": {"300 K": [-681, -483, -286, -99], "600 K": [-754, -556, -358, -165], "900 K": [-813, -615, -417, -226]}, "seebeck_coefficient_by_axis_microvolt_per_K": {"best conducting": {"300 K": [-727, -529, -331, -132], "600 K": [-763, -565, -366, -162], "900 K": [-784, -586, -387, -185]}, "second": {"300 K": [-693, -495, -296, -95], "600 K": [-755, -556, -358, -167], "900 K": [-829, -630, -433, -248]}, "third": {"300 K": [-711, -513, -317, -147], "600 K": [-829, -630, -433, -240], "900 K": [-844, -646, -447, -244]}}, "conductivity_over_relaxation_time_1e18_per_ohm_m_s": {"300 K": [0.0038, 0.038, 0.38, 3.2], "600 K": [0.0025, 0.025, 0.24, 2.1], "900 K": [0.0018, 0.018, 0.18, 1.6]}, "conductivity_over_relaxation_time_by_axis_1e18_per_ohm_m_s": {"best conducting": {"300 K": [0.0074, 0.074, 0.73, 6.6], "600 K": [0.0048, 0.048, 0.48, 4.2], "900 K": [0.0034, 0.033, 0.33, 3.0]}, "second": {"300 K": [0.003, 0.03, 0.29, 2.1], "600 K": [0.0016, 0.016, 0.16, 1.3], "900 K": [0.0012, 0.012, 0.12, 1.1]}, "third": {"300 K": [0.0011, 0.011, 0.11, 0.87], "600 K": [0.00095, 0.0095, 0.094, 0.91], "900 K": [0.0009, 0.009, 0.089, 0.86]}}, "fermi_level_above_the_conduction_band_bottom_eV": {"300 K": [-0.16, -0.1, -0.04, 0.03], "600 K": [-0.38, -0.26, -0.14, -0.01], "900 K": [-0.61, -0.43, -0.25, -0.06]}, "conductivity_mass_in_electron_masses": {"300 K": [7.4, 7.4, 7.5, 8.8], "600 K": [11, 11, 12, 13], "900 K": [16, 16, 16, 17]}, "seebeck_mass_in_electron_masses": {"300 K": [5.6, 5.6, 5.6, 4.8], "600 K": [4.2, 4.2, 4.2, 3.8], "900 K": [3.7, 3.7, 3.7, 3.5]}, "highest_power_factor_over_relaxation_time_1e10_W_per_m_K2_s": {"300 K": 5.9, "600 K": 6.6, "900 K": 7.2}, "doping_at_that_power_factor_per_cm3": {"300 K": 5e+20, "600 K": 8e+20, "900 K": 1e+21}, "seebeck_coefficient_at_that_power_factor_microvolt_per_K": {"300 K": -186, "600 K": -194, "900 K": -209}, "gap_of_these_bands_eV": 3.04}, "ground_state": {"method": "r²SCAN+rVV10", "program": "dft", "energy_above_hull_meV_per_atom": 272, "magnetic_order": "none"}, "notes_on_the_results": {"notes": ["The electrons are so heavy that they may hop rather than move in bands, which the calculation assumes.", "The bands are r²SCAN's, corrected by a fit to HSE06's own levels at 37 k-points. Near the edges the fit misses a point that is left out of it by about 5 meV, on average.", "The bands have a gap of 3.04 eV, against a gap of 1.89 eV in r²SCAN with spin–orbit coupling.", "Within 0.3 eV of their bottom, the conduction bands have minima at the zone-boundary point k = (0.5, 0.5, 0) (one valley), at the zone-boundary point k = (0, 0.5, 0) (one valley, 0.14 eV higher), at the zone-boundary point k = (0.5, 0, 0.5) (one valley, 0.18 eV higher) and at the zone-boundary point k = (0.5, 0, 0) (one valley, 0.23 eV higher). Here k is in the reciprocal axes of the conventional cell. Valleys with a barrier of under 15 meV between them count as one.", "The highest power factor is sought among the dopings of 10¹⁷ to 10²¹ per cm³ that give the coefficient the carriers' own sign, and leave the Fermi level within 0.5 eV of the gap. At 900 K it is still rising at one of those limits.", "The remaining notes are on the crystal's structure and ground state.", "Its volume ends 6% smaller than in the measured structure from which it began. The calculation leaves out thermal and zero-point expansion."]}, "run_times": {"this_property": ["r²SCAN single point, 2 runs (32 atoms): 7 s (36 k-points) and 13 s (140 k-points) on 16 vCPUs (AMD EPYC).", "r²SCAN single point with band energies, 3 runs (32 atoms, 36 k-points): from 9 s (bands at 30 k-points) to 22 s (bands at 146 k-points) on 16 vCPUs (AMD EPYC), summing to 42 s.", "r²SCAN+SOC single point with band energies, 4 runs (32 atoms, 36 k-points): from 24 s (bands at 4 k-points) to 58 s (bands at 40 k-points) on 16 vCPUs (Intel Xeon), summing to 2.8 min.", "Gaussian-process model of a hybrid's correction to the bands, 3 runs: 1 s each on 4 vCPUs (Intel Xeon), summing to 3 s.", "HSE06+SOC single point with band energies, 2 runs (32 atoms, 12 k-points, light settings): 3.0 min (bands at 12 k-points) and 3.4 min (bands at 18 k-points) on 16 vCPUs (Intel Xeon).", "BoltzTraP2, band interpolation and Boltzmann transport (32 atoms, 13 bands, 71 irreducible k-points): 4 s on 4 vCPUs (Intel Xeon).", "BoltzTraP2, band interpolation and search for valleys (32 atoms, 13 bands, 71 irreducible k-points): 2 s on 4 vCPUs (Intel Xeon).", "Together these used 2.7 vCPU-hours."]}}